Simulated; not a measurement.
{"formula": "Pt2GaSn", "space_group": "P-6m2", "property": "electric field gradients and quadrupole couplings", "method": {"name": "r²SCAN", "program": "dft", "known_error": "These runs use's own PAW data, which differ from the ground state's."}, "notes": ["The gradients are for atoms at rest. Vzz is the tensor's principal value of largest size. A coupling is the size of eQVzz/h, for the isotope's tabulated quadrupole moment Q (Stone, IAEA, INDC(NDS)-0833, 2021).", "Spin–orbit coupling is left out, which can move the gradients at and beside Pt and Sn. In our tests it moved some heavy elements' by next to nothing, and Bi's in Bi₂Se₃ by over half.", "We haven't compared a gradient at Pt with measurement, so the known error doesn't cover it."], "caution": "Some of these results are doubtful; see the notes after them.", "structure": {"cell": {"a": 3.974, "c": 5.47}, "sites": [["Pt", "2g", 0, 0, 0.2418], ["Ga", "1c", "1/3", "2/3", 0], ["Sn", "1f", "2/3", "1/3", 0.5]], "relaxed_in": "r²SCAN", "starting_structure": "a calculated one from the Open Quantum Materials Database"}, "values": {"sites": {"Pt": {"Vzz_1e21_V_per_m2": -27.1, "asymmetry": 0.0, "Vzz_axis": "along c (towards a neighbouring Pt)"}, "Ga": {"Vzz_1e21_V_per_m2": 3.92, "asymmetry": 0.0, "isotope": "69Ga", "quadrupole_coupling_size_MHz": 16.2, "highest_NQR_line_MHz": 8.11}, "Sn": {"Vzz_1e21_V_per_m2": 6.13, "asymmetry": 0.0}}}, "ground_state": {"method": "r²SCAN", "program": "dft", "energy_above_hull_meV_per_atom": 35, "magnetic_order": "none"}, "notes_on_the_results": {"notes": ["By Löwdin's projections in the DFT code, Pt's d orbitals hold 9.02 electrons, and dxy + dx²−y² − (dxz + dyz)/2 − dz² is +0.11, with z along the axis of Vzz. These counts move charge from anions to cations, so they compare only between sites with like neighbours, and to about 0.03 electron. A positive imbalance makes Vzz more positive, but uneven p orbitals, which aren't counted, often outweigh it.", "The gradient at Pt is what is left of large parts that cancel.", "At Ga and Sn, a coarser mesh of k-points may change the gradient by up to a quarter, or by 0.04 × 10²¹ V/m² where it is small.", "The remaining notes are on the crystal's structure and ground state.", "Another structure of this formula, one from Alexandria in space group P2_1/m, lies 26 meV per atom below the crystal."]}, "run_times": {"this_property": ["r²SCAN single point with electric field gradients (4 atoms, 16,464 k-points): 1.9 min on 4 vCPUs (Intel Xeon).", "r²SCAN single point with electric field gradients on a coarser k-mesh as a check (4 atoms, 6,615 k-points): 93 s on 4 vCPUs (Intel Xeon).", "r²SCAN single point (4 atoms, 3,468 k-points): 53 s on 4 vCPUs (Intel Xeon).", "Together these used 17 vCPU-minutes."]}}